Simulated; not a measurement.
{"step": "CH3NCH2* → CH3NCH* + H*", "face": "Ni₂Al₃(10-11)", "about": "Part of a network of reactions for the thermal atomic layer deposition of Ni2Al3 on itself. The slab was cut from the crystal at rev-vdW-DF2's lattice (a = 4.023, c = 4.895 Å), and is 8.5 Å thick, with its lowest 56% of atoms held and Al outermost. In rev-vdW-DF2 it had the lowest surface energy of 27 endings of 9 low-index faces that aren't polar, each in its smallest cell, at chemical potentials midway between those of the film's equilibria with its two neighbouring solids. In rev-vdW-DF2's tests of this slab with Cl, CO and an adatom, a finer k-mesh than the energies' moved an energy of adsorption by up to 0.01 eV (0.9%), a wider cell (where the site was the same) by 0.01 eV (0.9%), and more held layers by 0.04 eV (2.9%), where the percentages are of those energies' mean size.", "method": "Plane-wave PAW DFT in our DFT code. rev-vdW-DF2 made the structures and vibrations, from starts that learned potentials proposed, and r²SCAN+rVV10, optB88-vdW and RPBE are single points on those structures. optB88-vdW is close kin to rev-vdW-DF2, so their agreement shows little, and RPBE has no dispersion, so it binds large fragments too weakly. A star marks what is adsorbed. Each fragment is alone in its cell on a clean face, where a film that grows is crowded and rough. Energies are electronic, with no zero-point energy unless they say so. The slab is Al60Ni30, with its lowest 50 atoms held, in a cell of 1.21 nm² by 25 Å, with a dipole correction. Its k-mesh is 2×2 shifted for structures and 3×3 for energies, which are extrapolated from a Gaussian smearing of 0.2 eV. Each energy had a search for lower electronic states. rev-vdW-DF2's also tested for a magnet, and the other methods have spin only where it found one. Wavenumbers are with the slab held still, so by the reduced mass the stretch of a bond to one of its atoms is too low, by up to about half where that atom is much the lighter. Reactants and products are each at their lowest found, and apart, from runs that aren't among those timed here. Free molecules and solids were relaxed in rev-vdW-DF2 too, in cells and meshes of their own, and each method has one cutoff for them and the slab. Atoms count as bonded within 1.22 times the sum of their covalent radii plus 0.1 Å, and hollows of different stacking aren't told apart.", "search": "The learned potential PET-MAD began 18 scans and 40 guesses with the bonds half made, and refined the lowest, which it also tried at 24 other places. Another learned potential climbed from 32 copies of the lowest tops. DFT tried 2 of the lowest paths, and a lower one may exist. Moves between sites and conformers are taken to be faster than the step. One calculator jumped between all these structures, which is the likely cause of any warning on its trajectory's energy.", "known_errors": ["Against 15 barriers of small molecules on Ru, Rh, Ir and NiAl, derived from measurements (three are those of functionals that match molecular beams, one of them RPBE), the mean absolute error was 0.41 eV (46% of the mean size) in rev-vdW-DF2, 0.50 (55%) in r²SCAN+rVV10, 0.35 (39%) in optB88-vdW and 0.16 (18%) in RPBE. On average rev-vdW-DF2 put the 7 from the gas 0.56 eV (77%) too low, the 5 splittings on the surface 0.29 eV (31%) too low and the 3 recombinations 0.28 eV (22%) too high. In rev-vdW-DF2, 29 differences between them of over 0.2 eV (0.87 on average) were 58% off, and 86% had the right sign. So rev-vdW-DF2 missed our pass mark (0.2 eV and 25%, with differences under 50% off and 85% right in sign). RPBE met it. Trends between faces are barely tested. No measured case had a halogen, a precursor or a large ligand, or was on Mo or a silicide.", "A random 162 steps were searched again on PET-MAD alone, about three times as hard and from another seed. In rev-vdW-DF2 its top was over 0.1 eV lower (about 14% of a typical barrier) in 24, and that much higher in 11. Only 10 of the lower ones were converged saddles that lead to the products, and those were at most 0.5 eV lower.", "As a test of the program alone, VASP made r²SCAN+rVV10 single points on the same structures for 1099 steps of smaller fragments without spin. Its barriers differed from our DFT code's by a mean 0.004 eV (0.6% of their mean size), and by at most 0.03."], "outcome": "The top is a saddle that was converged on DFT's forces, with a negative curvature along its mode. DFT relaxations from its two sides gave the structures before and after it. Those could stop at 0.05 eV/Å, so either may be a shelf and no true minimum.", "top_above_the_reactants_eV": {"rev-vdW-DF2": 0.68, "r²SCAN+rVV10": 0.71, "optB88-vdW": 0.68, "RPBE": 0.65, "range": "0.06 eV, 9% of their mean size (0.03 eV without RPBE)"}, "top_above_the_free_molecule_eV": {"rev-vdW-DF2": -1.84, "r²SCAN+rVV10": -1.97, "optB88-vdW": -1.91, "RPBE": -1.12, "range": "0.85 eV, 50% of their mean size (0.13 eV without RPBE)", "signs": "agree"}, "reaction_energy_eV": {"rev-vdW-DF2": -0.11, "r²SCAN+rVV10": -0.21, "optB88-vdW": -0.17, "RPBE": 0.07, "range": "0.28 eV, 200% of their mean size (0.10 eV without RPBE)", "signs": "differ, but only by RPBE's"}, "rates": {"about": "By transition-state theory, at kT/h over the highest in free energy of the top and the two sides, with no tunnelling, diffusion or count of equivalent paths. Where two fragments meet, a constant is per site, and is to be multiplied by both coverages. The adsorbate's atoms vibrate harmonically on a rigid slab, with imaginary modes and those under 50 cm⁻¹ raised to that, which understates the entropy of what is loosely bound.", "°C": [200, 300, 400], "forward": {"rev-vdW-DF2_zero_point_change_to_the_top_eV": -0.16, "rev-vdW-DF2_prefactor_over_the_top_at_300_°C_per_s": "2.3e+13", "log10_rate_constant_per_s": {"rev-vdW-DF2": [7.7, 8.7, 9.5], "r²SCAN+rVV10": [7.5, 8.6, 9.3], "optB88-vdW": [7.7, 8.8, 9.5], "RPBE": [8.1, 9.1, 9.8], "range": [0.6, 0.5, 0.5], "range_without_RPBE": [0.2, 0.2, 0.2]}}, "backward": {"rev-vdW-DF2_zero_point_change_to_the_top_eV": -0.02, "rev-vdW-DF2_prefactor_over_the_top_at_300_°C_per_s": "2.5e+13", "log10_rate_constant_per_s": {"rev-vdW-DF2": [5.1, 6.6, 7.6], "r²SCAN+rVV10": [3.8, 5.5, 6.7], "optB88-vdW": [4.5, 6.1, 7.2], "RPBE": [7.4, 8.5, 9.3], "range": [3.6, 3.0, 2.6], "range_without_RPBE": [1.3, 1.1, 0.9]}}, "from_the_gas": {"about": "Of an ideal gas that is trapped at every collision, and then either leaves or takes this step, on 15 sites a nm².", "collisions_per_site_and_s_at_10_Pa": [12000.0, 11000.0, 10000.0], "log10_chance_per_collision": {"rev-vdW-DF2": [0.0, 0.0, 0.0], "r²SCAN+rVV10": [0.0, 0.0, 0.0], "optB88-vdW": [0.0, 0.0, 0.0], "RPBE": [0.0, 0.0, 0.0], "range": [0.0, 0.0, 0.0], "range_without_RPBE": [0.0, 0.0, 0.0]}}}, "in_rev-vdW-DF2": {"apart": {"CH3NCH2*": "C to 1 Al; N to 2 Al", "CH3NCH*": "C to 2 Al; N to 2 Al", "H*": "H to 1 Al"}, "along_the_path": {"before": {"eV_against_the_top_on_the_structures_mesh": -0.63, "parting_C1–H2_Å": 1.11, "bonded": "C to 1 Al; N to 2 Al"}, "top": {"eV_against_the_top_on_the_structures_mesh": 0.0, "parting_C1–H2_Å": 1.61, "bonded": "C to 1 Al; H to 1 Al; N to 1 Al"}, "after": {"eV_against_the_top_on_the_structures_mesh": -0.28, "parting_C1–H2_Å": 2.87, "bonded": "C to 1 Al; H to 1 Al; N to 1 Al"}}, "at_the_top": {"bonds_to_the_slab_Å": {"C1–Al(s)": [2.03], "H2–Al(s)": [1.76], "N4–Al(s)": [1.93]}, "own_bonds_Å": {"C1–H3": 1.1, "C1–N4": 1.34, "N4–C5": 1.46, "C5–H6": 1.11, "C5–H7": 1.1, "C5–H8": 1.1}, "bader_charge_e": -1.56, "bader_charges_e": {"C1": -0.06, "H2": -0.48, "H3": 0.02, "N4": -1.38, "C5": 0.33, "H6": 0.01, "H7": 0.01, "H8": 0.0}, "work_function_eV": {"clean": 3.87, "with_it": 3.66}, "largest_move_of_a_slab_atom_Å": 0.27, "wavenumbers_cm-1": "701i 81 118 167 217 260 376 403 633 799 824 973 1078 1103 1246 1256 1381 1413 1427 1445 2895 2932 2962 3002", "structure_Å": "C1 0.00 0.00 1.93; H2 -0.75 1.41 1.69; H3 -0.48 -0.08 2.92; N4 1.34 0.15 1.95; C5 1.99 0.62 3.17; H6 1.84 1.71 3.29; H7 1.58 0.12 4.05; H8 3.07 0.43 3.12; Al(s) -0.67 -0.71 0.15; Al(s) -1.19 2.16 0.16; Al(s) 2.12 0.14 0.18"}}, "notes": ["No barrier was sought between the gas and its adsorbed state."], "run_times": ["a search for a fragment's poses with the learned potential PET-MAD (98 atoms): 441 s on 16 vCPUs (Intel Xeon).", "a search for a step's saddles with the learned potential PET-MAD (98 atoms): 655 s on 16 vCPUs (AMD EPYC).", "rev-vdW-DF2 search for a saddle and its ends in our DFT code, with the learned potential PET-MAD choosing the steps (98 atoms): 709 s on 16 vCPUs (AMD EPYC).", "rev-vdW-DF2 relaxation of a slab in our DFT code (90 atoms): 31 s on 16 vCPUs (AMD EPYC).", "rev-vdW-DF2 single point on a slab in our DFT code, with a search for lower electronic states, 3 runs (90 to 98 atoms): 43 to 650 s each on 16 vCPUs (AMD EPYC, Intel Xeon).", "r²SCAN+rVV10 single point on a slab in our DFT code, with a search for lower electronic states, 2 runs (90 to 98 atoms): 135 s each on 16 vCPUs (AMD EPYC).", "optB88-vdW single point on a slab in our DFT code, with a search for lower electronic states, 2 runs (90 to 98 atoms): 32 to 44 s each on 16 vCPUs (AMD EPYC).", "RPBE single point on a slab in our DFT code, with a search for lower electronic states, 2 runs (90 to 98 atoms): 42 to 44 s each on 16 vCPUs (AMD EPYC, Intel Xeon).", "searches for saddles and their ends with a learned potential, and not DFT (98 atoms): 20 s on one shared H100.", "rev-vdW-DF2 force constants of an adsorbate by finite differences in our DFT code, 2 runs (98 atoms): 412 to 617 s each on 16 vCPUs (AMD EPYC)."]}